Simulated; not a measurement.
{"formula": "Ho3Ni6Al2", "space_group": "Im-3m", "property": "Bader charges", "method": {"name": "r²SCAN, with Bader's analysis of the density", "program": "our DFT code", "known_error": "In our tests on ten compounds of lanthanides with 4f in the core, our DFT code's charge on the lanthanide was 0.03 to 0.08 e higher than VASP's, and no other element's differed by more."}, "notes": ["A Bader charge is not an oxidation state: in a salt it's usually smaller, and in an alloy it also counts how the atoms share the space.", "Our own script averages the atoms' charges, and gives any maximum of the density on a bond between two like atoms of a non-metal or metalloid to those atoms.", "Electrons between the atoms, as in an electride, count as an atom's unless the density has a maximum there.", "The remaining notes are on the crystal's structure and ground state.", "Ho is calculated as trivalent, with its 4f electrons held in the core, so their moment and levels are left out. Its PAW file is pslibrary's, regenerated with an added f projector that was set by agreement with VASP."], "values": {"mean_charges_e": {"Ho": 1.31, "Ni": -1.05, "Al": 1.19}, "mean_basin_volumes_Å3": {"Ho": 17.7, "Ni": 16.2, "Al": 10.8}}, "structure": {"cell": {"a": 8.823}, "sites": [["Ho", "12e", 0.2943, 0, 0], ["Ni", "24h", 0, 0.3342, 0.3342], ["Al", "8c", 0.25, 0.25, 0.25]], "relaxed_in": "r²SCAN", "starting_structure": "a measured one from the Crystallography Open Database"}, "ground_state": {"method": "r²SCAN", "program": "our DFT code", "energy_above_hull_meV_per_atom": 0, "magnetic_order_without_4f_moments": "none"}, "run_times": {"this_property": ["Our DFT code, r²SCAN single point with Bader charges (22 atoms, 7×7×7 k-mesh): 63 s on 4 vCPUs (AMD EPYC)."]}}